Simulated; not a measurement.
{"formula": "Ca4GdO(BO3)3", "space_group": "Cm", "property": "relaxed structure and ground state", "method": {"name": "revPBE+D3", "program": "dft", "in_general": "The crystal is relaxed with density functional theory in a plane-wave PAW code, using revPBE+D3, with spin. That is revPBE, a GGA functional, with the D3(BJ) correction for dispersion forces. DFT starts from a learned potential's guess (PET-MAD or PET-OMat) where that lies near the starting structure, and from the starting structure too where the guess goes far. A few collinear magnetic orders are tried wherever a moment survives, and the relaxation keeps the starting symmetry unless such an order lowers it. All this is at 0 K, for perfectly ordered crystals, without zero-point energy, spin–orbit coupling or a Hubbard U."}, "structure": {"cell": {"a": 8.088, "b": 16.05, "c": 3.549, "beta": 101.13}, "sites": [["Ca", "4b", 0, 0.1125, 0], ["Ca", "4b", 0.1223, 0.3171, 0.3268], ["Gd", "2a", 0.3592, 0, 0.6704], ["B", "2a", 0.7336, 0, 0.373], ["B", "4b", 0.3096, 0.1944, 0.7547], ["O", "2a", 0.1848, 0, 0.0911], ["O", "2a", 0.5589, 0, 0.2726], ["O", "4b", 0.1513, 0.1721, 0.5569], ["O", "4b", 0.3198, 0.4251, 0.4227], ["O", "4b", 0.3291, 0.2689, 0.9534], ["O", "4b", 0.4478, 0.1425, 0.7506]], "relaxed_in": "revPBE+D3", "starting_structure": "a measured one from the Crystallography Open Database", "before_relaxation": {"space_group": "Cm", "cell": {"a": 8.078, "b": 15.981, "c": 3.552, "beta": 101.26}, "sites": [["Ca", "4b", 0, 0.1127, 0], ["Ca", "4b", 0.1203, 0.3184, 0.3258], ["Gd", "2a", 0.3585, 0, 0.6737], ["B", "2a", 0.7347, 0, 0.3748], ["B", "4b", 0.3076, 0.1944, 0.7556], ["O", "2a", 0.1844, 0, 0.0949], ["O", "2a", 0.5609, 0, 0.2824], ["O", "4b", 0.151, 0.1724, 0.5591], ["O", "4b", 0.3196, 0.4254, 0.4227], ["O", "4b", 0.3275, 0.2684, 0.951], ["O", "4b", 0.4447, 0.143, 0.7518]]}}, "values": {"volume_Å3_per_atom": 12.56, "density_g_per_cm3": 3.75, "formation_energy_eV_per_atom": -2.988, "band_gap_eV": 3.47, "least_direct_gap_eV": 3.47, "magnetic_order": "antiferromagnetic", "net_spin_moment_μB_per_formula_unit": 0.0, "largest_atomic_spin_moment_μB": 6.78}, "measured": ["Measured at an unlisted temperature: a = 8.078 Å, b = 15.981 Å, c = 3.552 Å and β = 101.26° (Mougel et al., Journal of Materials Chemistry, 1998; COD 7209446). The relaxed volume is 0.5% larger. In the measured cell, the relaxed fractional coordinates put every atom within 0.04 Å of its measured place."], "notes_on_the_results": {"notes": ["Relaxed Ca₄GdO(BO₃)₃: space group Cm, 18 atoms in the primitive cell, 12.56 Å³ per atom, 3.75 g/cm³", "Neighbours: Ca1 has 6 O at 2.32 to 2.37 Å [CaO₆ octahedron, angles 80 to 101°]. Ca2 has 7 O at 2.34 to 2.84 Å [1 more O at 2.98 Å]. Gd has 6 O at 2.24 to 2.42 Å [GdO₆ octahedron, angles 76 to 104°; 2 more O at 3.22 Å]. B1 and B2 have 3 O at 1.38 to 1.40 Å. O1 has 2 Gd at 2.24 and 2.26 Å and 2 Ca at 2.33 Å. O2 has 1 B at 1.39 Å and 2 Gd at 2.34 and 2.42 Å. O3 and O4 have 1 B at 1.38 Å and 3 Ca at 2.32 to 2.46 Å. O5 has 1 B at 1.38 Å and 4 Ca at 2.34 to 2.84 Å. O6 has 1 B at 1.40 Å, 2 Ca at 2.34 Å and 1 Gd at 2.40 Å. The shortest Ca–B distance is 2.75 Å, Ca–Ca 3.55 Å, Gd–Gd 3.55 Å and Ca–Gd 3.79 Å.", "Formation energy: −2.988 eV per atom, from fcc Ca (space group Fm-3m), hcp Gd (space group P6_3/mmc, antiferromagnetic in revPBE+D3, unlike the real metal), α-rhombohedral B (space group R-3m) and O₂ molecules.", "Magnetism: antiferromagnetic, with no net moment. Spins are opposed in all of the Gd–Gd pairs at 3.55 Å. The spins form alternating (1 1 −1) layers, 3.4 Å apart. The moments within atomic spheres, whose radii are about 0.4 of each atom's shortest bond and so grow with it, are Gd ±6.78 μB.", "This is the lowest state found from seven collinear starts. On the structure relaxed from parallel spins, rougher runs with fewer k-points give the states these energies in meV per Gd, by the share of Gd–Gd pairs that are opposed: this order (all at 3.55 Å, all at 8.09 Å and half at 8.99 Å), −3.6; all at 3.55 Å, none at 8.09 Å and none at 8.99 Å, −3.6; all at 3.55 Å, none at 8.09 Å and all at 8.99 Å, −3.6; half at 3.55 Å, all at 8.09 Å and half at 8.99 Å, −1.8; parallel, 0. With the full k-points, and relaxed only where that promised a gain, this state lies 3.6 meV per Gd below parallel spins. Relaxing this order promised next to no gain, so its structure is the one to which the parallel start relaxed. The list leaves out further states, from 0.0 up.", "Band gap (revPBE+D3): 3.47 eV, direct. That is in the zone of the magnetic cell, which is twice as large as the crystal's primitive cell and folds its bands."]}, "run_times": {"this_calculation": ["revPBE+D3 single point, 7 runs (spin-polarised): from 13 s (18 atoms, 32 k-points, light settings) to 60 s (18 atoms, 48 k-points) on 4 vCPUs, summing to 3.2 min.", "revPBE+D3 single point, 5 runs (spin-polarised): from 11 s (36 atoms, 18 k-points, light settings) to 87 s (36 atoms, 96 k-points) on 16 vCPUs, summing to 3.2 min.", "revPBE+D3 relaxation (18 atoms, 48 k-points, spin-polarised, 8 steps): 1.8 min on 16 vCPUs (AMD EPYC).", "revPBE+D3 single point with band energies, 2 runs (36 atoms, 96 k-points, spin-polarised): 63 s (bands at 29 k-points) and 3.4 min (bands at 106 k-points) on 16 vCPUs.", "s-dftd3, D3 dispersion energies at several volumes (18 atoms): 1 s on 4 vCPUs (Intel Xeon).", "Together these used 2.7 vCPU-hours."]}}